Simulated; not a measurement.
{"formula": "Sc3ZrIr", "space_group": "C2/m", "property": "plasma frequency and Fermi velocity", "method": {"name": "r²SCAN", "program": "The DFT code and BoltzTraP2 26.3.1", "known_error": "In our tests on 28 metals, its plasma frequencies missed the measured ones by 13% in the median and were mostly too high, most of all in the magnets Fe and FeSn, at 1.7 and 2.6 times the measured."}, "notes": ["BoltzTraP2 interpolated the bands from 2220 irreducible k-points. The sums over the Fermi surface are at 300 K, without spin–orbit coupling. The plasma frequency is Drude's, unscreened. All electrons are taken to have one mean free path λ, which isn't calculated. Correlations that make electrons heavier are left out.", "These are the figures of the magnetic order that is given, and can change much with that order."], "caution": "The crystal's structure or ground state is in some doubt; see the notes after the results.", "structure": {"cell": {"a": 17.324, "b": 3.309, "c": 7.551, "beta": 103.13}, "sites": [["Sc", "4i", 0.0023, 0, 0.2029], ["Sc", "4i", 0.1824, 0, 0.8799], ["Sc", "4i", 0.1934, 0, 0.3147], ["Zr", "4i", 0.4096, 0, 0.4518], ["Ir", "4i", 0.3977, 0, 0.9428]], "relaxed_in": "r²SCAN", "starting_structure": "a calculated one from the Alexandria database"}, "values": {"plasma_frequency_eV": 2.65, "rms_fermi_velocity_1e5_m_per_s": 2.47, "resistivity_times_mean_free_path_1e-16_ohm_m2": 19.0, "lowest_plasma_frequency_eV": 1.81, "highest_plasma_frequency_eV": 3.58, "resistivity_times_mean_free_path_along_best_axis_1e-16_ohm_m2": 11.2, "resistivity_times_mean_free_path_along_worst_axis_1e-16_ohm_m2": 33.7, "spin_polarisation_of_current_percent": 2}, "ground_state": {"method": "r²SCAN", "program": "dft", "energy_above_hull_meV_per_atom": 124, "magnetic_order": "ferromagnetic", "kind_of_order_is_decided_in_this_method": false}, "notes_on_the_results": {"notes": ["The plasma frequency is 3.58 eV along b, 2.24 along c and 1.81 normal to the bc plane, with a root mean square of 2.65.", "The resistivity times λ is 11.2 × 10⁻¹⁶ Ω m² along b, 26.0 at 2° from c and 33.7 at 2° from the normal to the bc plane, with a harmonic mean of 19.0.", "The mean plasma frequency is 1.89 eV for the majority spin and 1.86 eV for the minority spin, which add in squares. In these sums the two spins have 0.53 and 0.41 states per eV and atom, with root-mean-square velocities of 2.34 and 2.62 × 10⁵ m/s. With one relaxation time, the current's spin polarisation is 2%, in favour of the majority spin.", "The remaining notes are on the crystal's structure and ground state.", "The magnetic order is undecided, since the lowest states are too close to rank with confidence. DFT often gives a metal weak moments that the real one lacks, so this one's may not be real."]}, "run_times": {"this_property": ["r²SCAN single point with band energies, 10 runs (10 atoms, 450 k-points, spin-polarised): from 34 s (bands at 320 k-points) to 2.8 min (bands at 387 k-points) on 16 vCPUs, summing to 15 min.", "BoltzTraP2, band interpolation and Boltzmann transport, 4 runs (10 atoms): from 6 s (16 bands, 112 irreducible k-points) to 27 s (17 bands, 2,220 irreducible k-points) on 4 vCPUs (AMD EPYC), summing to 46 s.", "Together these used 4.1 vCPU-hours."]}}